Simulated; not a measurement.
{"formula": "RbNpH2Br8", "space_group": "P-1", "property": "refractive index and optical absorption", "method": {"name": "r²SCAN+rVV10 by independent particles, moved to HSE06's gap, without excitons, local fields, phonons or spin–orbit coupling", "program": "dft", "known_error": "We have no test on magnets, and in our tests on 54 other crystals with direct gaps over 1.2 eV, it missed the refractive index measured below the gap by 3% on average."}, "notes": ["Spin–orbit coupling, which is left out, splits a partly filled f shell, and may change the gap and this spectrum markedly.", "The onsets share the error of HSE06's gap. We have no test on such magnets, and in our tests on four magnetic dioxides of actinides HSE06 missed the measured gap by 0.3 eV on average.", "The remaining notes are on the crystal's structure and ground state.", "A partly filled 5f shell has several states in r²SCAN, and a calculation can end in one that is up to 0.1 eV per atom above the lowest, with another gap and another ranking of the magnetic orders.", "The ground state's moments on neptunium are the spins alone, without the orbital moments that spin–orbit coupling brings. The real moments on neptunium, and their order, may be quite different, or they may vanish.", "r²SCAN puts the filled 5f levels of neptunium too high and the empty ones too low, so the real gap may be much wider than r²SCAN's, as it was by 1.5 to 2 eV in our tests of three dioxides.", "r²SCAN+rVV10 can choose the wrong magnetic order, or give one to a crystal that really has none."], "caution": "Some of these results are doubtful; see the notes after them.", "values": {"refractive_index_at_long_wavelengths": 1.9, "electronic_permittivity": 3.61, "refractive_index_at_589_nm": 2.09, "refractive_index_at_589_nm_by_polarisation": {"at 45° from a": 2.0, "at 26° from c": 2.08, "at 35° from b": 2.17}, "birefringence_at_long_wavelengths": 0.085, "birefringence_at_589_nm": 0.162, "abbe_number": null, "onset_of_direct_absorption_at_1_per_μm_eV": 2.32, "onset_above_band_gap_eV": 0.52, "onset_of_direct_absorption_at_10_per_μm_eV": 2.49, "direct_absorption_at_589_nm_per_μm": 0.54, "efficiency_of_an_ideal_solar_cell_0.5_μm_thick_by_direct_absorption_percent": 16.1}, "structure": {"cell": {"a": 6.711, "b": 6.581, "c": 9.505, "alpha": 80.18, "beta": 75.21, "gamma": 78.04}, "sites": [["Rb", "1a", 0, 0, 0], ["Np", "1b", 0, 0, 0.5], ["H", "2i", 0.2901, 0.5525, 0.7312], ["Br", "2i", 0.2567, 0.09, 0.6462], ["Br", "2i", 0.2447, 0.6303, 0.4643], ["Br", "2i", 0.2277, 0.1613, 0.2425], ["Br", "2i", 0.2991, 0.4938, 0.8827]], "relaxed_in": "r²SCAN+rVV10", "starting_structure": "a calculated one from the Alexandria database"}, "ground_state": {"method": "r²SCAN+rVV10", "program": "dft", "energy_above_hull_meV_per_atom": 43, "magnetic_order": "antiferromagnetic"}, "notes_on_the_results": {"notes": ["Every transition is moved up by 1.01 eV, which makes the least direct gap 1.92 eV, as in HSE06. The band gap in HSE06 is 1.81 eV, and without phonons nothing is absorbed between the two.", "The transition across r²SCAN+rVV10's least direct gap is forbidden or nearly so: its Kane energy 2|p|²/m is under 0.01 eV. No transition at that point up to 3.0 eV higher has a mean Kane energy of 1 eV.", "Direct absorption that is under 1 per μm, but can still matter in a thick piece, begins at the least direct gap of 1.92 eV.", "Some polarisation reaches 1 per μm at 1.97 eV, and at 2.40 eV all of them do, a spread of 0.43 eV. The first polarisation lies nearly perpendicular to the ac plane and the last at 41° from a, 86° apart. In between, the strongest absorption falls back to 1.1 per μm, at 2.16 eV.", "Up to 9 eV, the mean ε₂, smoothed by 0.1 eV, has 5 peaks, of which the lowest in energy and the most prominent are 1.5 at 2.7 eV, 2.0 at 3.5 eV, 2.2 at 4.8 eV and 3.1 at 7.4 eV.", "Light of 589 nm lies above the direct gap, so the index there is the real part of a complex one, which we haven't tested and which can change fast with the wavelength. The mean index rises by 0.0260 from 656 to 486 nm, for an Abbe number of 41.9, which doesn't count, since the crystal absorbs at or near those wavelengths.", "Sunlight (AM1.5G) offers 19.4 mA/cm² above the band gap of 1.81 eV, of which a film 500 nm thick on a mirror, with no reflection at its front, absorbs 11.7 by direct transitions. With only the radiative loss of a perfect absorber with that gap, a film's efficiency would be 16.1%. That is as uncertain as the absorption near the edge.", "The shift exceeds the gap that it corrects, so the strength of the absorption near the edge is uncertain. Where that absorption is strong, the index is uncertain too, even at long wavelengths. In a magnet one shift for all transitions is crude, and those within an ion's own shell, which colour many such crystals, are missing. Local fields would lower the index and the absorption most for light polarised perpendicular to its layers. In our tests on four layered semiconductors, that index less the one within the layers was 0.2 to 0.6 too high, so a large birefringence may be half the real one, and a small one many times too small or of the wrong sign. With Np, spin–orbit coupling could lower the edge by anything from almost nothing to about 1.2 eV, and no value from this spectrum is corrected for that. If p, d or f levels of Np form a band edge, spin–orbit coupling mixes them, which can brighten a weak or forbidden transition, though not one that parity forbids, and can shrink the spread between polarisations. r²SCAN+rVV10 misplaces the f levels of Np, so the transitions from or to them are unreliable.", "The remaining notes are on the crystal's structure and ground state.", "The crystal's relaxation moved far from the starting structure."]}, "run_times": {"this_property": ["HSE06 single point with band energies, 2 runs (24 atoms, 12 k-points, bands at 4 k-points, spin-polarised): 12 to 25 min each on 32 vCPUs.", "PBEsol+U single point, 2 runs (24 atoms, 6 k-points, spin-polarised): 26 s to 2.6 min each on 4 vCPUs.", "PBEsol+U search for the lowest filling of the orbitals (24 atoms, 6 k-points, spin-polarised, light settings): 2.2 min on 4 vCPUs (AMD EPYC).", "r²SCAN+rVV10 single point with independent-particle optics, 2 runs (24 atoms, 56 k-points, spin-polarised): 3.2 min (1 k-point for the optics, 63 empty bands) and 45 min (160 empty bands, k·p interpolation between the k-points) on 16 vCPUs (AMD EPYC).", "Together these used 33 vCPU-hours."]}}